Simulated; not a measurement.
{"formula": "La2AlSi2", "space_group": "P4/mbm", "property": "orbital make-up of the electronic states", "method": {"name": "r²SCAN, with Löwdin's projections of the states", "program": "our DFT code", "known_error": "In our tests on 61 crystals, our DFT code and VASP agreed within 0.05 eV on a centre and 1 point on a share nine times in ten, but another choice of orbitals often changes a share by 10 to 60% of itself, and typically moves a centre by 0.1 eV, or by 0.3 for an early metal's d and 0.7 for a metal's p."}, "notes": ["Our DFT code projects the states on free atoms' orbitals, made orthogonal by Löwdin's method, and our own script averages over energy, so counts and shares are approximate.", "A shell's centre is the mean energy of the middle 80% of its filled states, over all its element's atoms, and its marks are the means around their 10% and 90% points. Its count includes its share of the bonds, so a formally empty shell has one too.", "Energies are from the Fermi level, and states are counted down to −12 eV, or −17 for La 5d, Al 3p and Si 3p. A shell may have gaps between its marks, so its centre is a mean and needn't be a level. Weight in a distant band can pull a mark far out, and the centre too.", "Densities of states are of both spins, and are converged to about 5%, except beside narrow peaks and in dips. Those at the Fermi level are averaged over about 0.1 eV, so beside a steep edge they take in its tail.", "The rest of the states lies in shells that aren't named, such as most elements' outer s, or in no orbital, as between the atoms. Most metals' empty p shells aren't projected on, so their neighbours' counts and shares take in part of that weight.", "The d shell of La is wide enough to take in part of the neighbours' states, so its weight in the filled states and at the Fermi level can be too high.", "The f shell of La is empty in the free atom, so its count is mixed in from other states, and its weight in the filled states and at the Fermi level depends much on the projection."], "structure": {"cell": {"a": 7.147, "c": 4.644}, "sites": [["La", "4g", 0.1797, 0.6797, 0], ["Al", "2b", 0, 0, 0.5], ["Si", "4h", 0.3814, 0.8814, 0.5]], "relaxed_in": "r²SCAN", "starting_structure": "a calculated one from the Alexandria database"}, "values": {"filled_shells": {"La 5d": {"electrons_per_atom": 2.3, "centre_eV": -2.33, "lower_mark_eV": -7.0, "upper_mark_eV": -0.4}, "La 4f": {"electrons_per_atom": 0.2, "centre_eV": -1.77, "lower_mark_eV": -4.9, "upper_mark_eV": -0.3}, "Al 3p": {"electrons_per_atom": 1.9, "centre_eV": -2.73, "lower_mark_eV": -7.3, "upper_mark_eV": -1.0}, "Si 3p": {"electrons_per_atom": 2.8, "centre_eV": -2.72, "lower_mark_eV": -6.1, "upper_mark_eV": -1.1}}, "states_at_the_fermi_level_per_eV_per_atom": 0.44, "mean_states_per_eV_per_atom_in_ranges_from_the_fermi_level": {"−1.5 to 0 eV": 0.51, "−0.3 to 0 eV": 0.41, "0 to 0.3 eV": 0.52, "0 to 1.5 eV": 0.64}, "shares_at_the_fermi_level_percent": {"La 5d": 49, "Si 3p": 19, "La 4f": 9, "Al 3p": 6, "the rest": 17}, "states_at_the_fermi_level_per_eV_per_atom_of_its_element": {"La 5d": 0.54, "La 4f": 0.095, "Al 3p": 0.14, "Si 3p": 0.2}}, "ground_state": {"method": "r²SCAN", "program": "our DFT code", "energy_above_hull_meV_per_atom": 91, "magnetic_order": "none"}, "notes_on_the_results": {"notes": ["Within 1.5 eV of the Fermi level the density of states, per eV and atom and averaged over about 0.1 eV, is highest (1.13) at the lower end of that range. Within 1.5 eV of the Fermi level it is lowest (0.22) at −0.60 eV."]}, "run_times": {"this_property": ["Our DFT code, r²SCAN single point with density of states (10 atoms, 200 k-points, 1,134-point k-mesh for the density of states): 10 s on 16 vCPUs (AMD EPYC)."]}}